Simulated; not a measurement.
{"formula": "Ti3Ta2Mo3", "space_group": "Immm", "property": "orbital make-up of the electronic states", "method": {"name": "r²SCAN, with Löwdin's projections of the states", "program": "our DFT code", "known_error": "In our tests on 61 crystals, our DFT code and VASP agreed within 0.05 eV on a centre and 1 point on a share nine times in ten, but another choice of orbitals often changes a share by 10 to 60% of itself, and typically moves a centre by 0.1 eV, or by 0.3 for an early metal's d and 0.7 for a metal's p."}, "notes": ["Our DFT code projects the states on free atoms' orbitals, made orthogonal by Löwdin's method, and our own script averages over energy, so counts and shares are approximate.", "A shell's centre is the mean energy of the middle 80% of its filled states, over all its element's atoms, and its marks are the means around their 10% and 90% points. Its count includes its share of the bonds, so a formally empty shell has one too.", "Energies are from the Fermi level, and states are counted down to −17 eV. A shell may have gaps between its marks, so its centre is a mean and needn't be a level. Weight in a distant band can pull a mark far out, and the centre too.", "Densities of states are of both spins, and are converged to about 5%, except beside narrow peaks and in dips. Those at the Fermi level are averaged over about 0.1 eV, so beside a steep edge they take in its tail.", "The rest of the states lies in shells that aren't named, such as most elements' outer s, or in no orbital, as between the atoms. Most metals' empty p shells aren't projected on, so their neighbours' counts and shares take in part of that weight.", "These states are calculated without spin–orbit coupling, which would split Ta 5d."], "values": {"filled_shells": {"Ti 3d": {"electrons_per_atom": 2.8, "centre_eV": -1.43, "lower_mark_eV": -3.2, "upper_mark_eV": -0.2}, "Ta 5d": {"electrons_per_atom": 4.0, "centre_eV": -1.91, "lower_mark_eV": -3.7, "upper_mark_eV": -0.4}, "Mo 4d": {"electrons_per_atom": 5.5, "centre_eV": -1.77, "lower_mark_eV": -3.4, "upper_mark_eV": -0.4}}, "states_at_the_fermi_level_per_eV_per_atom": 1.23, "mean_states_per_eV_per_atom_in_ranges_from_the_fermi_level": {"−1.5 to 0 eV": 1.39, "−0.3 to 0 eV": 1.34, "0 to 0.3 eV": 1.09, "0 to 1.5 eV": 0.63}, "shares_at_the_fermi_level_percent": {"Ti 3d": 36, "Mo 4d": 30, "Ta 5d": 19, "the rest": 15}, "states_at_the_fermi_level_per_eV_per_atom_of_its_element": {"Ti 3d": 1.18, "Ta 5d": 0.93, "Mo 4d": 0.98}}, "structure": {"cell": {"a": 3.248, "b": 4.701, "c": 17.267}, "sites": [["Ti", "2a", 0, 0, 0], ["Ti", "4j", 0.5, 0, 0.3822], ["Ta", "4i", 0, 0, 0.2426], ["Mo", "2c", 0.5, 0.5, 0], ["Mo", "4j", 0.5, 0, 0.1229]], "relaxed_in": "r²SCAN", "starting_structure": "a calculated one from the Alexandria database"}, "ground_state": {"method": "r²SCAN", "program": "our DFT code", "energy_above_hull_meV_per_atom": 94, "magnetic_order": "none"}, "notes_on_the_results": {"notes": ["Within 1.5 eV of the Fermi level the density of states, per eV and atom and averaged over about 0.1 eV, is highest (1.52) at the lower end of that range. Within 1.5 eV of the Fermi level it is lowest (0.34) at +1.20 eV."]}, "run_times": {"this_property": ["Our DFT code, r²SCAN single point with density of states (8 atoms, 11×11×11 k-mesh, 21×21×21 k-mesh for the density of states): 42 s on 16 vCPUs (AMD EPYC)."]}}